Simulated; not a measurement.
{"formula": "Ta2VMn3", "space_group": "P4/mmm", "property": "electric field gradients and quadrupole couplings", "method": {"name": "r²SCAN", "program": "dft", "known_error": "In our tests on 74 crystals, 83 quadrupole couplings of various elements lay typically 10% from the measured ones, and within 25% four times in five, though small ones can be far off."}, "notes": ["The gradients are for atoms at rest. Vzz is the tensor's principal value of largest size. A coupling is the size of eQVzz/h, for the isotope's tabulated quadrupole moment Q (Stone, IAEA, INDC(NDS)-0833, 2021). A site's number counts its element's sites in the structure's order.", "Spin–orbit coupling is left out, which can move the gradients at and beside Ta. In our tests it moved some heavy elements' by next to nothing, and Bi's in Bi₂Se₃ by over half."], "caution": "Some of these results are doubtful; see the notes after them.", "structure": {"cell": {"a": 2.989, "c": 8.956}, "sites": [["Ta", "2g", 0, 0, 0.3285], ["V", "1a", 0, 0, 0], ["Mn", "1d", 0.5, 0.5, 0.5], ["Mn", "2h", 0.5, 0.5, 0.1562]], "relaxed_in": "r²SCAN", "starting_structure": "a calculated one from the Alexandria database"}, "values": {"sites": {"Ta": {"Vzz_1e21_V_per_m2": 1.37, "asymmetry": 0.0, "isotope": "181Ta", "quadrupole_coupling_size_MHz": 105, "highest_NQR_line_MHz": 22.5}, "V": {"Vzz_1e21_V_per_m2": -1.15, "asymmetry": 0.0, "Vzz_axis": "along c", "isotope": "51V", "quadrupole_coupling_size_MHz": 1.45, "highest_NQR_line_MHz": 0.31}, "Mn1": {"Vzz_1e21_V_per_m2": 1.57, "asymmetry": 0.0, "isotope": "55Mn", "quadrupole_coupling_size_MHz": 12.5, "highest_NQR_line_MHz": 3.75}, "Mn2": {"Vzz_1e21_V_per_m2": -0.79, "asymmetry": 0.0, "isotope": "55Mn", "quadrupole_coupling_size_MHz": 6.31, "highest_NQR_line_MHz": 1.89}}}, "ground_state": {"method": "r²SCAN", "program": "dft", "energy_above_hull_meV_per_atom": 68, "magnetic_order": "none"}, "notes_on_the_results": {"notes": ["By Löwdin's projections, V's d orbitals hold 3.90 electrons, and dxy + dx²−y² − (dxz + dyz)/2 − dz² is −0.04, with z along the axis of Vzz. These counts move charge from anions to cations, so they compare only between sites with like neighbours, and to about 0.03 electron. A positive imbalance makes Vzz more positive, but uneven p orbitals, which aren't counted, often outweigh it.", "At Ta, Mn1 and Mn2, a coarser mesh of k-points may change the gradient by up to a quarter, or by 0.04 × 10²¹ V/m² where it is small."]}, "run_times": {"this_property": ["r²SCAN single point with electric field gradients (6 atoms, 4,800 k-points): 12 s on 16 vCPUs (AMD EPYC).", "r²SCAN single point with electric field gradients (6 atoms, 2,250 k-points): 11 s on 4 vCPUs (AMD EPYC).", "r²SCAN single point (6 atoms, 1,152 k-points): 17 s on 4 vCPUs (AMD EPYC).", "Together these used 5.1 vCPU-minutes."]}}